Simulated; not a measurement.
{"step": "SiH3N(CH3)2* → N(CH3)2* + SiH3*", "covered_by": "Nb*, 26 in the cell, or 16.9 a nm²", "face": "NbSi₂(10-12)", "about": "Part of a network of reactions for the thermal atomic layer deposition of NbSi2 on itself. The slab was cut from the crystal at rev-vdW-DF2's lattice (a = 4.810, c = 6.607 Å), and is 7.6 Å thick, with its lowest 52% of atoms held and Si outermost. In rev-vdW-DF2 it had the lowest surface energy, by only 1 to 3%, of 24 endings of 6 low-index faces that aren't polar, each in its smallest cell, at chemical potentials midway between those of the film's equilibria with its two neighbouring solids. In rev-vdW-DF2's tests of this slab with Cl, CO and an adatom, a finer k-mesh than the energies' moved an energy of adsorption by up to 0.006 eV (0.5%), a wider cell (where the site was the same) by 0.01 eV (1.0%), and more held layers by 0.03 eV (2.5%), where the percentages are of those energies' mean size.", "method": "Plane-wave PAW DFT in our DFT code. rev-vdW-DF2 made the structures and vibrations, from starts that learned potentials proposed, and r²SCAN+rVV10, optB88-vdW and RPBE are single points on those structures. optB88-vdW is close kin to rev-vdW-DF2, so their agreement shows little. RPBE has no dispersion, so it binds large fragments too weakly, to the slab and to each other. A star marks what is adsorbed. Energies are electronic, with no zero-point energy unless they say so. PET-MAD ran with D3 dispersion. The slab is Nb27Si60, with its lowest 45 atoms held, in a cell of 1.53 nm² by 27.5 Å, with a dipole correction. Its k-mesh is 2×2 shifted for structures and 3×3 shifted for energies, which are extrapolated from a Gaussian smearing of 0.2 eV. Each energy had a search for lower electronic states. rev-vdW-DF2's also tested for a magnet, and the other methods have spin only where it found one. In a bond or a structure the slab's atoms are marked (s) and the layer's (l), and z is from the slab's highest atom under the layer alone. Atoms count as bonded within 1.22 times the sum of their covalent radii plus 0.1 Å, and hollows of different stacking aren't told apart. Wavenumbers are with the slab held still, so by the reduced mass the stretch of a bond to one of its atoms is too low, by up to about half where that atom is much the lighter. The layer is held still too, so the stretch of a heavy atom's bond to one of its light atoms can be several times too low. The layer serves as the surface. Its atoms stay near their places in the lowest arrangement found in which all touch the slab, and none of the slab's moves by over about 1.8 Å. Each energy is taken against that layer alone. Whatever the equation names is added to the whole layer. Whether such a layer would form, or last at a process's temperature, isn't tested here. Each reactant and product is at its lowest found, in a cell of its own with the whole layer.", "the_layer_alone_in_rev-vdW-DF2": {"copies_by_their_bonds": {"Nb to 1 Si": 9, "Nb to 1 Nb and 2 Si": 4, "Nb to 2 Nb and 5 Si": 3, "Nb to 1 Nb and 3 Si": 3, "Nb to 3 Nb and 4 Si": 3, "Nb to 2 Nb and 3 Si": 2, "Nb to 1 Nb and 1 Si": 1, "Nb to 2 Nb and 4 Si": 1}, "contacts_of_bonding_length_between_copies": {"Nb–Nb": 82}, "it_rebuilds_the_face": "It moves atoms of the slab by up to about 1.8 Å."}, "search": "The learned potential PET-MAD began 18 scans and 40 guesses with the bonds half made, and refined the lowest. DFT tried 1 of its lowest paths, and a lower one may exist. Moves between sites are taken to be faster than the step.", "known_errors": ["Against 15 barriers of small molecules on Ru, Rh, Ir and NiAl, derived from measurements (three are those of functionals that match molecular beams, one of them RPBE), the mean absolute error was 0.41 eV (46% of the mean size) in rev-vdW-DF2, 0.50 (55%) in r²SCAN+rVV10, 0.35 (39%) in optB88-vdW and 0.16 (18%) in RPBE. On average rev-vdW-DF2 put the 7 from the gas 0.56 eV (77%) too low, the 5 splittings on the surface 0.29 eV (31%) too low and the 3 recombinations 0.28 eV (22%) too high. In rev-vdW-DF2, 29 differences between them of over 0.2 eV (0.87 on average) were 58% off, and 86% had the right sign. So rev-vdW-DF2 missed our pass mark (0.2 eV and 25%, with differences under 50% off and 85% right in sign). RPBE met it. Trends between faces are barely tested. No measured case had a halogen, a precursor or a large ligand, or was on Mo or a silicide.", "That check is of clean faces. Among spectators only two values were checked, water's binding among O on Ru and CO's barrier to burning among O on Rh (with 0.44 of a layer, against the measured 0.5), and the mean absolute error was 0.18 eV (20% of the mean size) in rev-vdW-DF2, 0.33 (37%) in r²SCAN+rVV10, 0.18 (21%) in optB88-vdW and 0.27 (30%) in RPBE. These are too few for a pass.", "A lower arrangement may exist. A fragment that is no step's reactant has seldom had such a start.", "Of 161 random states and tops on covered faces, a search twice as long from another seed found one lower by over 0.1 eV for 29 (18%), by 1.12 eV at most, and only a higher one for 25. It found one for 1 of the 2 that had none.", "In 14 random cases with no spin in the narrower cells, VASP's r²SCAN+rVV10 gave the saddles' heights over their two ends within 0.008 eV of this program's on average (1.0% of their mean size), and 0.04 eV at worst."], "outcome": "On the lowest proposed path DFT couldn't converge this step's saddle, so the barrier is only an estimate, which may be too high or too low. The top is no stationary point: DFT relaxed it with its reacting coordinates held where PET-MAD's path was highest, and with springs on any other bond within the adsorbate that was about to part. ", "top_above_the_free_molecule_eV": {"clean": {"rev-vdW-DF2": -1.4, "r²SCAN+rVV10": -1.45, "optB88-vdW": -1.21, "RPBE": -0.21}}, "in_rev-vdW-DF2": {"apart": {"SiH3N(CH3)2*": "N to 1 Nb; Si to 4 Nb; H to 1 Nb (×2)", "SiH3*": "Si to 4 Nb; H to 2 Nb (×2)"}, "at_the_top": {"bonds_to_the_slab_Å": {"C1–Nb(l)": [2.58], "H3–Nb(l)": [2.27], "H4–Nb(l)": [2.18], "N5–Nb(l)": [2.18], "Si10–Nb(l)": [2.57, 2.62, 2.63, 2.87, 2.88], "H11–Nb(l)": [2.08], "H12–Nb(l)": [1.97], "H13–Nb(l)": [2.18]}, "own_bonds_Å": {"C1–N5": 1.44, "N5–C6": 1.47, "Si10–H11": 1.6, "Si10–H12": 1.77, "Si10–H13": 1.6}, "bader_charge_e": -1.47, "bader_charges_e": {"C1": 0.24, "N5": -1.15, "C6": 0.31, "Si10": 1.02}, "work_function_eV": {"the_layer_alone": 4.13, "with_it": 3.87}}}, "doubts": ["Some of these results are doubtful; see the notes after them."], "notes_on_the_results": {"doubts": ["SiH3N(CH3)2* moves distant atoms of the slab or the layer by up to 1.44 Å, so its energy may include a change of the face itself.", "In rev-vdW-DF2 2 of 3 starts of SiH3N(CH3)2* didn't stay as they were. The lowest of those became SiH2N(CH3)2* + H*, 0.58 eV below the given state, which may be short-lived.", "On PET-MAD 74 of 112 starts of SiH3N(CH3)2* broke up, so it may split as it lands. Its state is only the lowest that stayed whole.", "SiH3* moves distant atoms of the slab or the layer by up to 1.1 Å, so its energy may include a change of the face itself.", "In rev-vdW-DF2 2 of 3 starts of SiH3* didn't stay as they were. The lowest of those became SiH2* + H*, 0.67 eV below the given state, which may be short-lived.", "The top moves an atom of the slab or the layer by 1.56 Å, so it doesn't simply lie on the face as that was cut.", "The top is taken against the reactant's rearranged layer too.", "The layer itself may not last. In rev-vdW-DF2 a structure of it in which one of the slab's atoms left its site lay 1.15 eV lower, and was set aside."]}, "run_times": ["a search for a fragment's layers with the learned potential PET-MAD (117 atoms): 2,998 s on 16 vCPUs (AMD EPYC).", "anneals by molecular dynamics, and relaxations with a learned potential, and not DFT (113 atoms): 100 s on one shared H100.", "relaxations with a learned potential, and not DFT (113 atoms): 2 s on one shared H100.", "rev-vdW-DF2 relaxation of a slab in our DFT code, 5 runs (113 atoms): 91 to 386 s each on 16 vCPUs (AMD EPYC).", "rev-vdW-DF2 single point on a slab in our DFT code, with a search for lower electronic states, 6 runs (113 to 126 atoms): 131 to 1,297 s each on 16 vCPUs (AMD EPYC, Intel Xeon).", "a search for a fragment's poses with the learned potential PET-MAD (126 atoms): 2,505 s on 16 vCPUs (Intel Xeon).", "a search for a step's saddles with the learned potential PET-MAD (126 atoms): 2,562 s on 16 vCPUs (AMD EPYC).", "rev-vdW-DF2 search for a saddle and its ends in our DFT code, with the learned potential PET-MAD choosing the steps (126 atoms): 2,484 s on 16 vCPUs (Intel Xeon).", "r²SCAN+rVV10 single point on a slab in our DFT code, with a search for lower electronic states, 3 runs (113 to 126 atoms): 223 to 300 s each on 16 vCPUs (AMD EPYC).", "optB88-vdW single point on a slab in our DFT code, with a search for lower electronic states, 3 runs (113 to 126 atoms): 125 to 254 s each on 16 vCPUs (Intel Xeon).", "RPBE single point on a slab in our DFT code, with a search for lower electronic states, 3 runs (113 to 126 atoms): 55 to 121 s each on 16 vCPUs (AMD EPYC, Intel Xeon).", "rev-vdW-DF2 force constants of an adsorbate by finite differences in our DFT code, 3 runs (126 atoms): 658 to 921 s each on 16 vCPUs (AMD EPYC, Intel Xeon)."]}